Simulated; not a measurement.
{"formula": "Ge3Ir2S3", "space_group": "R-3", "property": "point defect", "of": {"defect": "Se on S's site", "site": ["S", "18f", 0.0508, 0.596, 0.0958]}, "method": {"name": "HSE06 supercell at one k-point, with the atoms held where r²SCAN left them after a search in PBEsol, and corrected for its size", "program": "VASP 6.6.1, with our DFT code for the band gap and the permittivities, and pydefect 0.10.1 for the correction"}, "notes": ["An electron that might trap itself beside it wasn't sought. Only the nearest neighbours are listed, so longer bonds may be left out.", "The remaining notes are on the crystal's structure and ground state.", "The gap in r²SCAN is typically 20 to 30% too narrow, by our tests."], "values": {"host_band_gap_eV": 1.59, "stable_charges": [0], "transition_levels": []}, "structure": {"cell": {"a": 11.768, "c": 14.482}, "sites": [["Ge", "18f", 0.0168, 0.1781, 0.3399], ["Ge", "18f", 0.0588, 0.6, 0.6027], ["Ir", "6c", 0, 0, 0.2482], ["Ir", "18f", 0.0004, 0.4987, 0.7528], ["S", "18f", 0.0251, 0.1881, 0.8348], ["S", "18f", 0.0508, 0.596, 0.0958]], "relaxed_in": "r²SCAN", "starting_structure": "a calculated one from the Open Quantum Materials Database"}, "ground_state": {"method": "r²SCAN", "program": "our DFT code", "energy_above_hull_meV_per_atom": 0, "magnetic_order": "none"}, "notes_on_the_results": {"notes": ["Charges from +2 to −2 were calculated, in a supercell of 64 atoms whose images lie 11.8 Å apart. There, at one mean-value k-point, away from Γ, VASP relaxed 18 defect structures with PBEsol, and then, with r²SCAN, the best at each charge that the defect held. A relaxation stops, often at its first step in the second functional, once it is predicted to gain under 4 meV more in the first or 8 meV in the second, and that gain is counted. One that runs out of steps may have up to 50 meV left. The size correction (after Kumagai and Oba) uses a static permittivity of 16.6 to 17.0 by axis. Of two sites it is on the one that is lowest at a charge of 0, by 0.01 eV in PBEsol. Its other charges were started only there, and on another site its levels may differ.", "VASP then ran HSE06 on two of the defect's structures and on the perfect cell, with the atoms held. Those are the states that were stable in r²SCAN or might become so, and the hybrid hasn't tested any other charge. The valence-band top is the perfect cell's highest level, moved by r²SCAN's step from its k-point to the true top, and the gap of 1.6 eV is HSE06's by our DFT code. These values leave out spin–orbit coupling, which hardly changes the ground state's gap.", "The defect is neutral at every Fermi level, with no level found in the gap. No positive state was found to be stable in the gap. No negative state was found to be stable in the gap (though the crossing (0/−2) lies only 0.14 eV inside the conduction band).", "Counting from the valence-band top, the study from r²SCAN's energies, in the same gap, has no level in the gap.", "At a charge of 0, it has 2 Ge at 2.45 to 2.61 Å and 2 Ir at 2.47 to 2.50 Å, where S had 2 Ge at 2.37 to 2.57 Å and 2 Ir at 2.40 to 2.44 Å."], "on_the_method": {"known_error": "This sort of defect wasn't checked systematically, but donors' levels deeper than 0.1 eV were 0.3 eV from measured ones on average, and anion vacancies' 0.5 eV."}}, "run_times": {"this_property": ["Our DFT code, HSE06 single point with band energies (32 atoms, 32 k-points, bands at 1 k-point): 3.4 min on 32 vCPUs (AMD EPYC).", "Our DFT code, r²SCAN single point with band energies (32 atoms, 32 k-points, bands at 4 k-points): 11 s on 16 vCPUs (AMD EPYC).", "Our DFT code, r²SCAN DFPT Γ-point phonons, permittivity and Born charges with their ground state (32 atoms, 54 k-points, further k-points of its own for the field's response): 12 s on one H100 GPU.", "pydefect, finite-size charge corrections, 15 runs: 1 to 3 s each on 4 vCPUs (AMD EPYC), summing to 33 s.", "Its runs, timed or not, include those on the perfect crystal, and the semilocal search for the defect's structures."]}}